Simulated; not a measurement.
{"formula": "CeO2", "space_group": "Fm-3m", "property": "point defect", "of": {"defect": "interstitial Na"}, "method": {"name": "r²SCAN supercell at one k-point, searched from several starting structures in PBEsol, corrected for its size, and set against HSE06's band edges, with the energies of the states that are stable or nearly so from a larger supercell of 117 atoms", "program": "VASP 6.6.1, with our DFT code for the band edges and the permittivity, and pydefect 0.10.1 for the correction", "known_error": "This sort of defect wasn't checked systematically, but donors' levels deeper than 0.1 eV were 0.4 eV from measured ones on average, and anion vacancies' 0.6 eV; formation energies were 0.5 eV off for Schottky and Frenkel pairs, nearly all in halides, and a like calculation of neutral oxygen vacancies was 0.8 eV off; those tests had no larger supercell."}, "notes": ["Charges from +1 to −1 were calculated, in a supercell of 60 atoms whose images lie 10.2 Å apart. There, at one mean-value k-point, away from Γ, VASP relaxed four defect structures with PBEsol, and then, with r²SCAN, the best at each charge that the defect held. A relaxation stops, often at its first step in the second functional, once it is predicted to gain under 4 meV more in the first or 8 meV in the second, and that gain is counted. One that runs out of steps may have up to 50 meV left. The size correction (after Kumagai and Oba) uses a static permittivity of 29.", "Only its likeliest places were calculated, so a lower one may have been missed. Only the nearest neighbours are listed, so longer bonds may be left out. HSE06 often makes so wide a gap too narrow, by a few tenths of an eV or, in the widest, by over 2 eV, so levels may lie further from one edge or both than is given, and one just inside the true gap may be missed. The edges' error also passes into the formation energies of charged states, and of those with a shallow or localised carrier.", "The remaining notes are on the crystal's structure and ground state.", "The gap in r²SCAN is typically 20 to 30% too narrow, by our tests."], "caution": "Some of these results are doubtful; see the notes after them.", "structure": {"cell": {"a": 5.438}, "sites": [["Ce", "4a", 0, 0, 0], ["O", "8c", 0.25, 0.25, 0.25]], "relaxed_in": "r²SCAN", "starting_structure": "a measured one from the Crystallography Open Database"}, "values": {"host_band_gap_eV": 3.51, "stable_charges": [1], "further_charges_may_be_stable": true, "transition_levels": [], "formation_energy_with_fermi_level_at_valence_band_top_eV": {"+1": -1.46}, "formation_energy_with_fermi_level_in_mid_gap_eV": 0.29, "growth_for_these_energies": {"favours_the_defect": "most", "chemical_potentials_from_elements_at_0_K_eV": {"Na": -0.82}, "in_equilibrium_with": ["solid Ce₁₁O₂₀ from the Materials Project", "solid Na₂CeO₃ from the Materials Project"]}}, "ground_state": {"method": "r²SCAN", "program": "our DFT code", "energy_above_hull_meV_per_atom": 0, "magnetic_order": "none"}, "notes_on_the_results": {"notes": ["Aligned by the mean electrostatic potential, HSE06's valence-band top lies 0.56 eV below r²SCAN's, and its conduction-band bottom 0.79 eV above r²SCAN's, whose gap is 2.16 eV with the supercell's settings. Unless it is said below, a deep level stays put while those edges move, so its depth changes by that edge's shift.", "With r²SCAN, VASP also relaxed the states that are stable or nearly so in a larger supercell, of 117 atoms whose images lie 12.8 Å apart, and corrected them likewise. That changed their energies by −0.01 eV at +1 and +0.01 eV at 0 with the electron trapped. The results include those changes, while the structures, the relaxation that follows a capture and any other state's energy are the first cell's. Counting from the valence-band top, the first cell alone gave (+1/0) at 3.15 eV. Not all of that is settled.", "It isn't known whether the defect can turn negative.", "At a charge of +1, it has 8 O at 2.35 Å and 6 Ce at 2.83 Å. At a charge of 0 the defect has the localised electron. 87% of its orbital is on one Ce. The Ce's 8 bonds to O, of 2.30 to 2.42 Å, lengthen by 0.06 Å.", "From its element at 0 K, whatever else that would form, it costs 0.82 eV less.", "The following capture's numbers are only for information, and aren't settled, since the energy of one of its two charges isn't. At a charge of 0 the defect can capture a hole from the valence-band top, which frees 3.17 eV. The atoms then move, by 0.8 amu^½ Å in mass-weighted distance, and give 0.45 eV to phonons, so the emission peaks at 2.72 eV. Of that relaxation, 0.21 eV is the correction for the cell's size, mostly for the ions' polarisation beyond it. The motion and its forces are only those within the cell. By the forces that set off that motion, the phonons' mean energy is 64 meV, and so the Huang–Rhys factor is 7.0. That makes the band 0.40 eV wide at half its height in the cold, and 0.43 eV at 300 K. The two states' parabolas cross 4.1 eV up, which is the classical barrier to capture without light. Any error in HSE06's gap passes into these energies.", "Much of the conduction-band bottom lies on Ce, whose 4f levels r²SCAN misplaces, so the defect's levels are less sure than usual.", "An electron traps itself beside it by 0.34 eV, and in the perfect crystal by 0.26 eV, so the defect hardly binds it, and the energy and levels at a charge of 0 aren't counted.", "These numbers aren't settled, and are only for information. With the Fermi level at the valence-band top, the formation energy came out at 1.71 eV at a charge of 0. A localised carrier's energy is from an orbital of the distorted cell without it, and moves with its band edge from r²SCAN to HSE06. Counted from the valence-band top, the runs put the level (+1/0) at 3.17 eV.", "O₂ is taken as no richer than at 1000 K and 1 bar, and all else is at 0 K. With the Fermi level less than 1.46 eV above the valence-band top its energy is below zero, so it would form until it had pushed the Fermi level back.", "This defect has settled charges or levels only in r²SCAN, so no other functional confirms them.", "Across a series of dopants between the atoms in this crystal, r²SCAN, HSE06 and DD-RSH-CAM mostly agree on the trend of the levels that all three give as values. Among 6 dopants, 20 pairs of those levels have the same charges and lie at least 5% of the gap apart in some functional, and all three put 16 of these pairs in the same order. That leaves out any level that one of them doesn't settle, on which they may agree less."]}, "run_times": {"this_property": ["Our DFT code, r²SCAN single point (3 atoms, 6×6×6 k-mesh): 2 s on 4 vCPUs (AMD EPYC).", "Our DFT code, HSE06 single point with band energies (3 atoms, 6×6×6 k-mesh, bands at 4 k-points): 15 s on 16 vCPUs (AMD EPYC).", "Our DFT code, r²SCAN single point with band energies (3 atoms, 432 k-points, bands at 4 k-points): 3 s on 4 vCPUs (AMD EPYC).", "Our DFT code, r²SCAN DFPT Γ-point phonons, permittivity and Born charges with their ground state (3 atoms, 7×7×7 k-mesh, 8×8×8 k-mesh for the field's response in a reduced basis, 12×12×12 k-mesh for the sum of the electric susceptibility): 41 s on 4 vCPUs (AMD EPYC).", "pydefect, finite-size charge corrections, 10 runs: 2 to 4 s each on 4 vCPUs (AMD EPYC), summing to 26 s.", "Its runs, timed or not, include those on the perfect crystal, and any on an element, but not those behind its hull of competing phases."]}}